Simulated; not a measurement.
{"formula": "La3Ni2Rh4", "space_group": "P-1", "property": "electric field gradients and quadrupole couplings", "method": {"name": "r²SCAN", "program": "our DFT code", "known_error": "In our tests on 74 crystals, 83 quadrupole couplings of various elements lay typically 10% from the measured ones, and within 25% four times in five, though small ones can be far off."}, "notes": ["The gradients are for atoms at rest. Vzz is the tensor's principal value of largest size. A coupling is the size of eQVzz/h, for the isotope's tabulated quadrupole moment Q (Stone, IAEA, INDC(NDS)-0833, 2021). A site's number counts its element's sites in the structure's order."], "caution": "Some of these results are doubtful; see the notes after them.", "values": {"sites": {"La1": {"Vzz_1e21_V_per_m2": 1.72, "asymmetry": 0.29, "Vzz_axis": "towards a neighbouring La", "isotope": "139La", "quadrupole_coupling_size_MHz": 8.59, "highest_NQR_line_MHz": 1.83}, "La2": {"Vzz_1e21_V_per_m2": 1.94, "asymmetry": 0.23, "Vzz_axis": "towards a neighbouring La", "isotope": "139La", "quadrupole_coupling_size_MHz": 9.67, "highest_NQR_line_MHz": 2.06}, "La3": {"Vzz_1e21_V_per_m2": 1.39, "asymmetry": 0.4, "Vzz_axis": "towards a neighbouring La", "isotope": "139La", "quadrupole_coupling_size_MHz": 6.93, "highest_NQR_line_MHz": 1.46}, "Ni1": {"Vzz_1e21_V_per_m2": -2.75, "asymmetry": 0.48, "isotope": "61Ni", "quadrupole_coupling_size_MHz": 10.8, "highest_NQR_line_MHz": 5.59}, "Ni2": {"Vzz_1e21_V_per_m2": -3.21, "asymmetry": 0.83, "isotope": "61Ni", "quadrupole_coupling_size_MHz": 12.6, "highest_NQR_line_MHz": 6.96}, "Ni3": {"Vzz_1e21_V_per_m2": -2.62, "asymmetry": 0.11, "isotope": "61Ni", "quadrupole_coupling_size_MHz": 10.3, "highest_NQR_line_MHz": 5.14}, "Rh1": {"Vzz_1e21_V_per_m2": -11.2, "asymmetry": 0.21}, "Rh2": {"Vzz_1e21_V_per_m2": -10.4, "asymmetry": 0.37}, "Rh3": {"Vzz_1e21_V_per_m2": -10.5, "asymmetry": 0.38}, "Rh4": {"Vzz_1e21_V_per_m2": -11.0, "asymmetry": 0.39}, "Rh5": {"Vzz_1e21_V_per_m2": -10.8, "asymmetry": 0.39}}}, "structure": {"cell": {"a": 5.195, "b": 5.246, "c": 13.27, "alpha": 87.78, "beta": 88.66, "gamma": 62.6}, "sites": [["La", "2i", 0.1557, 0.168, 0.2092], ["La", "2i", 0.168, 0.1718, 0.4571], ["La", "2i", 0.4939, 0.5121, 0.1239], ["Ni", "1a", 0, 0, 0], ["Ni", "1d", 0.5, 0, 0], ["Ni", "2i", 0.3392, 0.3295, 0.6674], ["Rh", "1c", 0, 0.5, 0], ["Rh", "1h", 0.5, 0.5, 0.5], ["Rh", "2i", 0.1597, 0.6707, 0.3317], ["Rh", "2i", 0.186, 0.1546, 0.8366], ["Rh", "2i", 0.3388, 0.8294, 0.6674]], "relaxed_in": "r²SCAN", "starting_structure": "a guess, made by putting other elements into another crystal's structure, and relaxing or resizing it with learned potentials"}, "ground_state": {"method": "r²SCAN", "program": "our DFT code", "energy_above_hull_meV_per_atom": 11, "magnetic_order": "none"}, "notes_on_the_results": {"notes": ["The gradient at Ni1, Ni2 and Ni3 is less sure than the known error says. In our repeats of gradients over 0.3 × 10²¹ V/m² that passed our other checks, our DFT code's and VASP's sizes differed by over a quarter at 17 of 48 sites of Ni and 12 of 44 of Ir, against 4% of all others.", "At Ni1, Ni2, Ni3, Rh1, Rh2, Rh3, Rh4 and Rh5, a coarser mesh of k-points may change the gradient by up to a quarter, or by 0.04 × 10²¹ V/m² where it is small.", "Where the asymmetry is near 1, Vzz's sign and axis say little."]}, "run_times": {"this_property": ["Our DFT code, r²SCAN single point with electric field gradients, 2 runs (18 atoms): 1.7 min (288 k-points) and 4.2 min (648 k-points) on 16 vCPUs (Intel Xeon)."]}}